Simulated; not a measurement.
{"formula": "Ba2Lu2O5", "space_group": "Ima2", "property": "orbital make-up of the electronic states", "method": {"name": "r²SCAN, with Löwdin's projections of the states", "program": "our DFT code", "known_error": "In our tests on 61 crystals, our DFT code and VASP agreed within 0.05 eV on a centre and 1 point on a share nine times in ten, but another choice of orbitals often changes a share by 10 to 60% of itself, and typically moves a centre by 0.1 eV, or by 0.3 for an early metal's d and 0.7 for a metal's p."}, "notes": ["Our DFT code projects the states on free atoms' orbitals, made orthogonal by Löwdin's method, and our own script averages over energy, so counts and shares are approximate.", "A shell's centre is the mean energy of the middle 80% of its filled states, over all its element's atoms, and its marks are the means around their 10% and 90% points. Its count includes its share of the bonds, so a formally empty shell has one too.", "What a shell has below the lowest energy that is counted, as in the 2s bands of N, O and F, is left out, so its count can be short.", "Energies are from the valence-band top, and states are counted down to −12 eV, or −17 for Ba 5p. A shell may have gaps between its marks, so its centre is a mean and needn't be a level. Weight in a distant band can pull a mark far out, and the centre too.", "The shares of the highest filled and the lowest empty state are means over any states that are degenerate with them. Those within 0.3 eV can differ, since a flatter band nearby can outweigh that state.", "The empty d shell of Ba is projected on for the shares, and not for the counts.", "The d shells of Ba and Lu are wide enough to take in part of the neighbours' states, so their weight in the filled states can be too high.", "r²SCAN puts Lu's filled 4f levels too high, so their centre is too shallow, and their share of the highest filled states can be too high.", "These states are calculated without spin–orbit coupling, which would split Ba 5p and Lu 4f.", "The remaining notes are on the crystal's structure and ground state.", "The gap in r²SCAN is typically 20 to 30% too narrow, by our tests."], "caution": "Some of these results are doubtful; see the notes after them.", "structure": {"cell": {"a": 16.55, "b": 6.312, "c": 6.132}, "sites": [["Ba", "8c", 0.1071, 0.0222, 0], ["Lu", "4a", 0, 0, 0.4933], ["Lu", "4b", 0.25, 0.5691, 0.0316], ["O", "4b", 0.25, 0.6412, 0.3651], ["O", "8c", 0.0113, 0.7456, 0.2461], ["O", "8c", 0.1373, 0.0642, 0.4721]], "relaxed_in": "r²SCAN", "starting_structure": "a calculated one from the Open Quantum Materials Database"}, "values": {"filled_shells": {"Ba 5p": {"electrons_per_atom": 5.9, "centre_eV": -11.27, "lower_mark_eV": -11.7, "upper_mark_eV": -10.3}, "Lu 5d": {"electrons_per_atom": 1.4, "centre_eV": -2.56, "lower_mark_eV": -5.5, "upper_mark_eV": -1.5}, "Lu 4f": {"electrons_per_atom": 14.0, "centre_eV": -2.13, "lower_mark_eV": -2.8, "upper_mark_eV": -1.4}, "O 2p": {"electrons_per_atom": 5.1, "centre_eV": -2.06, "lower_mark_eV": -3.4, "upper_mark_eV": -0.8}}, "shares_within_0.3_eV_of_the_valence_band_top_percent": {"O 2p": 73, "Lu 4f": 22, "Lu 5d": 1, "the rest": 3}, "shares_within_0.3_eV_of_the_conduction_band_bottom_percent": {"Lu 5d": 17, "Ba 5d": 14, "O 2p": 8, "Lu 4f": 1, "the rest": 60}, "shares_of_the_highest_filled_state_percent": {"O 2p": 77, "Lu 4f": 21, "the rest": 2}, "shares_of_the_lowest_empty_state_percent": {"Lu 5d": 17, "Ba 5d": 12, "O 2p": 5, "Lu 4f": 1, "the rest": 65}}, "ground_state": {"method": "r²SCAN", "program": "our DFT code", "energy_above_hull_meV_per_atom": 36, "magnetic_order": "none"}, "notes_on_the_results": {"notes": ["The highest energy at which Ba 5p holds most of the states is −10.97 eV, and the next band begins 7.00 eV above that.", "The rest of the states lies in shells that aren't named, such as most elements' outer s, or in no orbital, as between the atoms. At the conduction-band bottom it is so large that the named shells are a poor description. Most metals' empty p shells aren't projected on, so their neighbours' counts and shares take in part of that weight.", "The remaining notes are on the crystal's structure and ground state.", "Another structure of this formula, one built by analogy in space group Pbam, lies 6 meV per atom below the crystal."]}, "run_times": {"this_property": ["Our DFT code, r²SCAN single point with density of states, 2 runs (18 atoms, 5×5×5 k-mesh, 10×10×10 k-mesh for the density of states): 1.7 to 2.0 min each on 16 vCPUs (AMD EPYC).", "Of these, the runs added for the analysis of the shells (methods run: r²SCAN) used 32 vCPU-minutes.", "Of these, the runs added for the analysis of the band edges (methods run: r²SCAN) used 27 vCPU-minutes.", "A calculation may also rest on runs that weren't added for it."]}}